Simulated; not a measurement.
{"formula": "SrNbV2O8", "space_group": "P-3m1", "property": "optical response and colour of a metal", "method": {"name": "r²SCAN+U (U = 1 eV on V)", "program": "dft", "known_error": "In our tests on 21 metals, its reflectance near 633 nm missed the measured one by 4 percentage points in the median, but by 19 to 28 in copper, TiN and AuAl₂, and in an earlier test by 38 in VN."}, "notes": ["The spectrum is that of independent particles, without local fields or spin–orbit coupling. The free electrons' damping isn't calculated, but taken as 0.1 eV. The transitions between bands are smeared by 0.1 eV, and their lifetimes, which would smooth peaks and dips, are left out.", "A reflectance is a flat surface's at normal incidence, and the colour is that of its mirror reflection in daylight. They and ε are means over polarisations. The film is free-standing and has that mean ε, and the sunlight is AM1.5G. The sphere is far smaller than the wavelength, and a value for a range is a mean over photon energy.", "These are the figures of the magnetic order that is given, and can change much with that order. The plasma energy and colour can be far off if the moments are false.", "The lowest plasmon is taken as the first energy at which ε₁ rises through zero with an ε₂ under 2, or under 5 if that zero is sharp. The strongest peak of energy loss can lie far higher.", "The remaining notes are on the crystal's structure and ground state.", "r²SCAN+U can choose the wrong magnetic order, or give one to a crystal that really has none."], "caution": "The crystal's structure or ground state is in some doubt; see the notes after the results.", "values": {"unscreened_plasma_energy_of_free_electrons_eV": 1.45, "least_unscreened_plasma_energy_over_polarisations_eV": 0.3, "polarisation_of_plasmon_and_onset": "across c", "lowest_plasmon_eV": 1.33, "interband_onset_eV": null, "width_of_clear_window_above_plasmon_eV": 2.41, "reflectance_percent": {"450 nm": 13, "550 nm": 11, "633 nm": 9, "650 nm": 8}, "permittivity_at_633_nm": {"ε1": 3.4, "ε2": 0.14}, "interband_ε2": {"0.5 eV": 6.7, "0.75 eV": 7.2, "1 eV": 4.6, "1.25 eV": 1.2, "1.5 eV": 0.4, "2 eV": 0.13, "3 eV": 0.54, "5 eV": 5.7}, "colour_CIELAB": {"L*": 39, "a*": -1, "b*": -6, "C*": 6}, "sunlight_absorbed_by_an_opaque_piece_percent": 81, "daylight_through_a_10_nm_film_percent": 94, "width_of_hyperbolic_range_eV": 0.14, "absorption_of_a_small_sphere_in_water_um2_per_um3": {"400 to 700 nm": 1.5, "700 to 1350 nm": 11}, "mean_interband_ε2_from_800_to_2500_nm": 3.9}, "structure": {"cell": {"a": 5.565, "c": 6.794}, "sites": [["Sr", "1a", 0, 0, 0], ["Nb", "1b", 0, 0, 0.5], ["V", "2d", "1/3", "2/3", 0.2338], ["O", "2d", "1/3", "2/3", 0.9923], ["O", "6i", 0.1612, 0.8388, 0.318]], "relaxed_in": "r²SCAN+U (U = 1 eV on V)", "starting_structure": "a calculated one from the Alexandria database"}, "ground_state": {"method": "r²SCAN+U", "program": "dft", "energy_above_hull_meV_per_atom": 91, "magnetic_order": "ferromagnetic", "kind_of_order_is_decided_in_this_method": false}, "notes_on_the_results": {"notes": ["The free electrons' plasma energy is 1.45 eV (1.8 across c and 0.3 along c). The plasmon is given for light polarised across c, where the crystal conducts best. With the transitions between bands, the lowest plasmon lies at 1.33 eV, where that polarisation's ε₁ rises through zero and ε₂, with the free electrons' part, is 0.44. By axis, the lowest plasmons are: 1.33 eV across c and none under 8 eV along c.", "Up to 8 eV, the mean ε₂ of the transitions between bands has local peaks of 0.43 at 2.4 eV, 0.54 at 3.0 eV and 5.7 at 5.0 eV. For light polarised across c, the ε₂ of the transitions between bands is already over 1 at 0.3 eV, the lowest energy that is looked at, so no onset is given. But it falls under 1 higher up. Counting only energies below 5 eV, it stays there longest from 1.20 eV, and that stretch ends at 3.74 eV. It stays under 1 from the plasmon up to 3.74 eV, which is a clear window of 2.41 eV.", "At 633 nm, depending on the polarisation, it reflects 7% across c and 11% along c, a contrast of 4 points.", "Between 0.5 and 5 eV, a small sphere of it in water absorbs with its most prominent peak at 1.12 eV, where its cross-section for each volume is 33 μm² per μm³ and ε is −2.3 + 2.1i for the polarisation that absorbs most. The sphere's plasmon needs ε₁ near −3.5 and a small ε₂.", "From 0.43 eV to 0.57 eV the crystal is hyperbolic: ε₁ is negative for one polarisation and positive for another, and in both larger in size than ε₂. The loss matters least at 0.48 eV, where ε is −15 + 12i across c and 12 + 2.7i along c. Its lower end is set by the negative ε₁, and just beyond it ε is −19 + 20i across c. Its upper end is set by the negative ε₁, and just beyond it ε is −7.9 + 8.0i across c.", "The remaining notes are on the crystal's structure and ground state.", "The magnetic order is undecided, since the lowest states are too close to rank with confidence.", "The Nb and V ions lie on a symmetry axis and, by a rough count from the net moment, may have their d level partly filled, and no run started from a Jahn–Teller distortion that alternates from ion to ion. So r²SCAN+U could have missed a gap that needs such a distortion, or an order of the orbitals or charges.", "The ground state's Fermi level lies about 0.6 eV above a gap of about 2.5 eV, with 1 electron between them for every 12 atoms.", "The crystal comes out as a metal with its U, which suits insulators: a U favours moments, and an order of charges or orbitals that would open a gap can be missed."]}, "run_times": {"this_property": ["r²SCAN+U single point with independent-particle optics (12 atoms, 486 k-points, 126 bands, k·p interpolation between the k-points, spin-polarised): 49 s on 16 vCPUs (AMD EPYC)."]}}